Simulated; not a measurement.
{"step": "CHC* → CH* + C*", "face": "ScSi(010)", "about": "Part of a network of reactions for the thermal atomic layer deposition of ScSi on itself. The slab was cut from the crystal at rev-vdW-DF2's lattice (a = 3.975, b = 9.870, c = 3.658 Å), and is 7.6 Å thick, with its lowest 50% of atoms held and Sc and Si outermost. In rev-vdW-DF2 it had the lowest surface energy of 26 endings of 9 low-index faces that aren't polar, each in its smallest cell, at chemical potentials midway between those of the film's equilibria with its two neighbouring solids. In rev-vdW-DF2's tests of this slab with Cl, CO and an adatom, a finer k-mesh than the energies' moved an energy of adsorption by up to 0.01 eV (0.6%), a wider cell (where the site was the same) by 0.007 eV (0.3%), and more held layers by 0.02 eV (1.1%), where the percentages are of those energies' mean size. Its low work function can bring the program's warning of density in the vacuum, but 7.5 Å more vacuum moved the energies of HN(CH₃)₂, CH₃ and Br by at most 0.001 eV (0.1% of their binding).", "method": "Plane-wave PAW DFT in our DFT code. rev-vdW-DF2 made the structures and vibrations, from starts that learned potentials proposed, and r²SCAN+rVV10, optB88-vdW and RPBE are single points on those structures. optB88-vdW is close kin to rev-vdW-DF2, so their agreement shows little, and RPBE has no dispersion, so it binds large fragments too weakly. A star marks what is adsorbed. Each fragment is alone in its cell on a clean face, where a film that grows is crowded and rough. Energies are electronic, with no zero-point energy unless they say so. The slab is Sc32Si32, with its lowest 32 atoms held, in a cell of 1.16 nm² by 22.5 Å, with a dipole correction. Its k-mesh is 2×2 shifted for structures and 3×3 for energies, which are extrapolated from a Gaussian smearing of 0.2 eV. Each energy had a search for lower electronic states. rev-vdW-DF2's also tested for a magnet, and the other methods have spin only where it found one. Wavenumbers are with the slab held still, so by the reduced mass the stretch of a bond to one of its atoms is too low, by up to about half where that atom is much the lighter. Reactants and products are each at their lowest found, and apart, from runs that aren't among those timed here. Atoms count as bonded within 1.22 times the sum of their covalent radii plus 0.1 Å, and hollows of different stacking aren't told apart.", "search": "The learned potential PET-MAD began 18 scans and 40 guesses with the bonds half made, and refined the lowest, which it also tried at 24 other places. Another learned potential climbed from 32 copies of the lowest tops. DFT tried 4 of the lowest paths, and a lower one may exist. Moves between sites and conformers are taken to be faster than the step. One calculator jumped between all these structures, which is the likely cause of any warning on its trajectory's energy.", "known_errors": ["Against 15 barriers of small molecules on Ru, Rh, Ir and NiAl, derived from measurements (three are those of functionals that match molecular beams, one of them RPBE), the mean absolute error was 0.41 eV (46% of the mean size) in rev-vdW-DF2, 0.50 (55%) in r²SCAN+rVV10, 0.35 (39%) in optB88-vdW and 0.16 (18%) in RPBE. On average rev-vdW-DF2 put the 7 from the gas 0.56 eV (77%) too low, the 5 splittings on the surface 0.29 eV (31%) too low and the 3 recombinations 0.28 eV (22%) too high. In rev-vdW-DF2, 29 differences between them of over 0.2 eV (0.87 on average) were 58% off, and 86% had the right sign. So rev-vdW-DF2 missed our pass mark (0.2 eV and 25%, with differences under 50% off and 85% right in sign). RPBE met it. Trends between faces are barely tested. No measured case had a halogen, a precursor or a large ligand, or was on Mo or a silicide.", "A random 162 steps were searched again on PET-MAD alone, about three times as hard and from another seed. In rev-vdW-DF2 its top was over 0.1 eV lower (about 14% of a typical barrier) in 24, and that much higher in 11. Only 10 of the lower ones were converged saddles that lead to the products, and those were at most 0.5 eV lower.", "As a test of the program alone, VASP made r²SCAN+rVV10 single points on the same structures for 1099 steps of smaller fragments without spin. Its barriers differed from our DFT code's by a mean 0.004 eV (0.6% of their mean size), and by at most 0.03."], "outcome": "The top is a saddle that was converged on DFT's forces, with a negative curvature along its mode. DFT relaxations from its two sides gave the structures before and after it. Those could stop at 0.05 eV/Å, so either may be a shelf and no true minimum.", "top_above_the_reactants_eV": {"rev-vdW-DF2": 1.71, "r²SCAN+rVV10": 1.74, "optB88-vdW": 1.7, "RPBE": 1.77, "range": "0.07 eV, 4% of their mean size (0.04 eV without RPBE)"}, "reaction_energy_eV": {"rev-vdW-DF2": 0.6, "r²SCAN+rVV10": 0.58, "optB88-vdW": 0.62, "RPBE": 0.8, "range": "0.22 eV, 34% of their mean size (0.04 eV without RPBE)", "signs": "agree"}, "rates": {"about": "By transition-state theory, at kT/h over the highest in free energy of the top and the two sides, with no tunnelling, diffusion or count of equivalent paths. Where two fragments meet, a constant is per site, and is to be multiplied by both coverages. The adsorbate's atoms vibrate harmonically on a rigid slab, with imaginary modes and those under 50 cm⁻¹ raised to that, which understates the entropy of what is loosely bound.", "°C": [200, 300, 400], "forward": {"rev-vdW-DF2_zero_point_change_to_the_top_eV": -0.07, "rev-vdW-DF2_prefactor_over_the_top_at_300_°C_per_s": "5.7e+12", "log10_rate_constant_per_s": {"rev-vdW-DF2": [-4.8, -1.7, 0.5], "r²SCAN+rVV10": [-5.1, -1.9, 0.3], "optB88-vdW": [-4.7, -1.6, 0.6], "RPBE": [-5.4, -2.2, 0.1], "range": [0.7, 0.6, 0.5], "range_without_RPBE": [0.4, 0.3, 0.3]}}, "backward": {"rev-vdW-DF2_zero_point_change_to_the_top_eV": -0.04, "rev-vdW-DF2_prefactor_over_the_top_at_300_°C_per_s": "1.0e+13", "log10_rate_constant_per_s": {"rev-vdW-DF2": [1.7, 3.7, 5.1], "r²SCAN+rVV10": [1.1, 3.3, 4.8], "optB88-vdW": [1.9, 3.9, 5.3], "RPBE": [3.1, 4.9, 6.1], "range": [2.0, 1.6, 1.3], "range_without_RPBE": [0.8, 0.6, 0.5]}}}, "in_rev-vdW-DF2": {"apart": {"CHC*": "C to 3 Sc and 1 Si; C to 2 Sc", "CH*": "C to 2 Sc and 1 Si", "C*": "C to 3 Sc and 2 Si"}, "along_the_path": {"before": {"eV_against_the_top_on_the_structures_mesh": -1.01, "parting_C1–C2_Å": 1.43, "bonded": "C to 2 Sc and 1 Si (×2)"}, "top": {"eV_against_the_top_on_the_structures_mesh": 0.0, "parting_C1–C2_Å": 2.33, "bonded": "C to 4 Sc and 1 Si; C to 2 Sc and 1 Si"}, "after": {"eV_against_the_top_on_the_structures_mesh": -0.82, "parting_C1–C2_Å": 3.7, "bonded": "C to 4 Sc and 1 Si; C to 2 Sc and 1 Si"}}, "at_the_top": {"bonds_to_the_slab_Å": {"C1–Si(s)": [1.84], "C1–Sc(s)": [2.4, 2.4, 2.7, 2.7], "C2–Si(s)": [2.0], "C2–Sc(s)": [2.19, 2.19]}, "own_bonds_Å": {"C2–H3": 1.1}, "bader_charge_e": -3.06, "bader_charges_e": {"C1": -1.82, "C2": -1.26, "H3": 0.03}, "work_function_eV": {"clean": 2.93, "with_it": 3.34}, "d_band_centre_of_the_bonded_atoms_when_clean_eV": 1.38, "largest_move_of_a_slab_atom_Å": 0.52, "wavenumbers_cm-1": "300i 245 270 302 453 471 634 733 2967", "structure_Å": "C1 0.00 0.00 0.90; C2 1.57 1.70 1.13; H3 1.72 1.87 2.21; Si(s) 0.08 0.09 -0.94; Sc(s) -0.15 2.57 0.10; Sc(s) 2.58 0.06 0.10; Sc(s) -2.29 0.09 0.17; Sc(s) 0.28 -2.27 0.17; Si(s) 2.53 2.75 -0.28"}}, "run_times": ["a search for a fragment's poses with the learned potential PET-MAD (67 atoms): 93 s on 16 vCPUs (AMD EPYC).", "a search for a step's saddles with the learned potential PET-MAD (67 atoms): 299 s on 16 vCPUs (AMD EPYC).", "rev-vdW-DF2 search for a saddle and its ends in our DFT code, with the learned potential PET-MAD choosing the steps, 2 runs (67 atoms): 390 to 675 s each on 16 vCPUs (AMD EPYC, Intel Xeon).", "rev-vdW-DF2 relaxation of a slab in our DFT code (64 atoms): 66 s on 16 vCPUs (Intel Xeon).", "rev-vdW-DF2 single point on a slab in our DFT code, with a search for lower electronic states, 3 runs (64 to 67 atoms): 38 to 416 s each on 16 vCPUs (AMD EPYC, Intel Xeon).", "r²SCAN+rVV10 single point on a slab in our DFT code, with a search for lower electronic states, 2 runs (64 to 67 atoms): 107 to 267 s each on 16 vCPUs (AMD EPYC, Intel Xeon).", "optB88-vdW single point on a slab in our DFT code, with a search for lower electronic states, 2 runs (64 to 67 atoms): 47 to 83 s each on 16 vCPUs (AMD EPYC, Intel Xeon).", "RPBE single point on a slab in our DFT code, with a search for lower electronic states, 2 runs (64 to 67 atoms): 60 to 259 s each on 16 vCPUs (Intel Xeon).", "searches for saddles and their ends with a learned potential, and not DFT (67 atoms): 24 s on one shared H100.", "rev-vdW-DF2 force constants of an adsorbate by finite differences in our DFT code (67 atoms): 177 s on 16 vCPUs (AMD EPYC)."]}